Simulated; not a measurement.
{"formula": "ScCrB4", "space_group": "Pbam", "property": "relaxed structure and formation energy", "method": {"name": "r²SCAN", "program": "dft", "known_error": "On magnetic metals in our tests, it missed measured formation enthalpies by 0.08 eV per atom and volumes by 2% on average. Its competing phases and elements may have used any of our builds. Put on one zero, their energies agreed within 0.13 meV per atom in nine of ten, but about one magnetic run in fifty ended in another state."}, "notes": ["A learned potential took the relaxation's first steps, and DFT finished it. No distortion of lower symmetry was looked for, except any that an order of spins or orbitals brings, so the crystal may be unstable against one.", "The hull is built from a list of measured and predicted phases of these elements, in the same method. Most of those were relaxed by a learned potential and then loosely by DFT, which in a few left the potential's cell as it was.", "In our tests the cohesive energies of 22 transition metals missed by 0.4 eV per atom on average, and a compound carries its elements' errors in proportion.", "A label such as B1 counts that element's sites, in the structure's order.", "Our list of phases has no other structure of this formula, so none was compared.", "r²SCAN puts the magnetic metals Cr, Fe and Co too low in energy beside many of their compounds, so one that has been made can seem unstable, most of all where that element is among its competing phases. In our tests, the formation energies of CoSb, Co₂P, Zr₂Co, HfCo₂, FeGe, FeSi and Cr₃Si lay about 0.1 to 0.2 eV per atom above measured ones, but those of Pt's alloys with Cr or Fe (CrPt₃, FePt, FePt₃ and Fe₃Pt) lay about as far below.", "r²SCAN can give a metal moments that are too large, or that the real one lacks, and can choose the wrong order."], "caution": "Some of these results are doubtful; see the notes after them.", "structure": {"cell": {"a": 5.806, "b": 11.205, "c": 3.312}, "sites": [["Sc", "4g", 0.1259, 0.1507, 0], ["Cr", "4g", 0.1289, 0.4166, 0], ["B", "4h", 0.0217, 0.6944, 0.5], ["B", "4h", 0.1158, 0.5487, 0.5], ["B", "4h", 0.1334, 0.9682, 0.5], ["B", "4h", 0.2111, 0.8141, 0.5]], "relaxed_in": "r²SCAN", "before_relaxation": {"source": "a calculated one from the Open Quantum Materials Database", "space_group": "Pbam", "cell": {"a": 5.791, "b": 11.166, "c": 3.302}, "sites": [["Sc", "4g", 0.1265, 0.1498, 0], ["Cr", "4g", 0.1254, 0.4192, 0], ["B", "4h", 0.0221, 0.6949, 0.5], ["B", "4h", 0.1158, 0.5488, 0.5], ["B", "4h", 0.133, 0.9677, 0.5], ["B", "4h", 0.2132, 0.8142, 0.5]]}}, "values": {"formation_energy_eV_per_atom": -0.737, "energy_above_hull_meV_per_atom": 0, "cohesive_energy_eV_per_atom": 6.12, "band_gap_eV": 0.0, "states_at_fermi_level_per_eV_per_atom": 0.04, "unenhanced_sommerfeld_coefficient_mJ_per_K2_per_mol_of_atoms": 0.1, "density_g_per_cm3": 4.32, "volume_Å3_per_atom": 8.98, "magnetic_order": "antiferromagnetic", "kind_of_order_is_decided_in_this_method": true, "net_moment_μB_per_formula_unit": 0.0, "dimensions_of_bonding": 3, "is_polar": false, "nearest_neighbours_Å": {"B–B": 1.71, "Cr–B": 2.22, "Sc–B": 2.51}, "neighbours": {"Sc": "14 B at 2.51 to 2.68 Å, 4 Cr (2 at 2.98, 1 at 2.99 and 1 at 3.02 Å) and 5 Sc (2 at 3.31, 2 at 3.66 and 1 at 3.68 Å)", "Cr": "10 B (6 at 2.22, 2 at 2.23 and 2 at 2.25 Å), 1 Cr at 2.40 Å and 4 Sc (2 at 2.98, 1 at 2.99 and 1 at 3.02 Å)", "B1": "3 B (1 at 1.72, 1 at 1.73 and 1 at 1.81 Å), 2 Cr at 2.25 Å and 4 Sc (2 at 2.55 and 2 at 2.68 Å)", "B2": "3 B (1 at 1.71, 1 at 1.72 and 1 at 1.73 Å), 4 Cr at 2.22 Å and 2 Sc at 2.51 Å", "B3": "3 B (2 at 1.71 and 1 at 1.78 Å), 2 Cr at 2.23 Å and 4 Sc (2 at 2.61 and 2 at 2.63 Å)", "B4": "3 B (1 at 1.73, 1 at 1.78 and 1 at 1.81 Å), 2 Cr at 2.22 Å and 4 Sc (2 at 2.59 and 2 at 2.64 Å)"}, "lowest_mixture_of_other_formulas": [{"formula": "Sc2CrB6", "space_group": "Pbam", "share_of_atoms": 0.75, "formation_energy_eV_per_atom": -0.791, "structure_is_from": "the Materials Project"}, {"formula": "CrB2", "space_group": "P6/mmm", "share_of_atoms": 0.25, "formation_energy_eV_per_atom": -0.351, "structure_is_from": "the Materials Project"}], "energy_above_that_mixture_meV_per_atom": -56}, "notes_on_the_results": {"notes": ["The states at the Fermi level are averaged over about 0.1 eV. Its bands overlap so little that this average may be what gives it most of them, so they and the Sommerfeld coefficient are only rough.", "The formation energy is relative to hcp Sc (ferromagnetic in r²SCAN, unlike the real metal; the moments lower that metal by about 40 meV per Sc atom), antiferromagnetic bcc Cr and α-rhombohedral B.", "The relaxed crystal is itself among the listed phases, one built by analogy with a form of LuCrB₄.", "It has no gap, as the valence and conduction bands overlap, by at least 0.13 eV."]}, "run_times": {"relaxation_and_ground_state": ["The learned potential PET-OMat, first guess at the structure, which DFT may not use (24 atoms): 8 s on 4 vCPUs (Intel Xeon).", "r²SCAN single point, 2 runs (24 atoms, 40 k-points, spin-polarised): 15 to 23 s each on 4 vCPUs (AMD EPYC).", "r²SCAN single point, 25 runs: from 8 s (24 atoms, 216 k-points, light settings) to 49 s (48 atoms, 120 k-points, spin-polarised, light settings) on 16 vCPUs (AMD EPYC), summing to 9.4 min.", "r²SCAN relaxation, 8 runs (spin-polarised): from 23 s (24 atoms, 180 k-points, 6 steps) to 58 s (48 atoms, 100 k-points, 6 steps) on 16 vCPUs (AMD EPYC), summing to 4.8 min.", "r²SCAN single point with band energies, 2 runs (24 atoms, 396 k-points, spin-polarised): 34 s (bands at 17 k-points) and 55 s (bands at 176 k-points) on 16 vCPUs (AMD EPYC).", "Together these used 4.3 vCPU-hours."]}}